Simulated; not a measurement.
{"formula": "EuSn2I6", "space_group": "R-3m", "property": "electric field gradients and quadrupole couplings", "method": {"name": "r²SCAN+rVV10", "program": "dft", "known_error": "In our tests on 74 crystals, none a known magnet or with a U, 83 quadrupole couplings lay typically 10% from the measured ones, but small ones can be far off, and in four salts with nearly degenerate d orbitals Fe's Mössbauer splittings were mostly 1.6 to 3 times too large."}, "notes": ["The gradients are for atoms at rest. Vzz is the tensor's principal value of largest size. A coupling is the size of eQVzz/h, for the isotope's tabulated quadrupole moment Q (Stone, IAEA, INDC(NDS)-0833, 2021). A site's number counts its element's sites in the structure's order.", "Spin–orbit coupling is left out, which can move the gradients at and beside Eu, Sn and I. In our tests it moved some heavy elements' by next to nothing, and Bi's in Bi₂Se₃ by over half.", "We haven't compared a gradient at Eu with measurement, so the known error doesn't cover it.", "The gradients are those of the magnetic state, whose order, uneven filling of the orbitals or slight distortion can give a site a gradient or an asymmetry that the structure's symmetry forbids. Where it makes a site's atoms differ, the largest is given. An NQR line leaves out the hyperfine field of that order, which would split it.", "The remaining notes are on the crystal's structure and ground state.", "r²SCAN can make the volume of a compound of divalent Eu 5% too small.", "r²SCAN puts europium's filled 4f states too high, so the real gap may be much wider than r²SCAN's.", "The ground state's two gaps alone don't show whether spin–orbit coupling has inverted the bands.", "With spin–orbit coupling a gap in r²SCAN+rVV10 is usually too narrow, unless the bands are inverted, so it needn't be nearer the real one than the gap without.", "r²SCAN+rVV10 can choose the wrong magnetic order, or give one to a crystal that really has none."], "caution": "The crystal's structure or ground state is in some doubt; see the notes after the results.", "values": {"sites": {"Eu": {"Vzz_1e21_V_per_m2": -0.36, "asymmetry": 0.0, "isotope": "151Eu", "quadrupole_coupling_size_MHz": 7.81, "highest_NQR_line_MHz": 2.34}, "Sn": {"Vzz_1e21_V_per_m2": 0.95, "asymmetry": 0.0}, "I1": {"Vzz_1e21_V_per_m2": 0.021, "asymmetry": 0.0, "Vzz_axis": "along c", "isotope": "127I", "quadrupole_coupling_size_MHz": 0.354, "highest_NQR_line_MHz": 0.106}, "I2": {"Vzz_1e21_V_per_m2": 0.145, "asymmetry": 0.0, "Vzz_axis": "along c", "isotope": "127I", "quadrupole_coupling_size_MHz": 2.42, "highest_NQR_line_MHz": 0.725}, "I3": {"Vzz_1e21_V_per_m2": 0.84, "asymmetry": 0.0, "Vzz_axis": "along c", "isotope": "127I", "quadrupole_coupling_size_MHz": 13.9, "highest_NQR_line_MHz": 4.17}}}, "structure": {"cell": {"a": 4.53, "c": 63.237}, "sites": [["Eu", "3a", 0, 0, 0], ["Sn", "6c", 0, 0, 0.445], ["I", "6c", 0, 0, 0.0827], ["I", "6c", 0, 0, 0.1927], ["I", "6c", 0, 0, 0.3037]], "relaxed_in": "r²SCAN+rVV10", "starting_structure": "a calculated one, made by putting other elements into a structure from the Materials Project or the Crystallography Open Database and relaxing it with the learned potential PET-OMat"}, "ground_state": {"method": "r²SCAN+rVV10", "program": "dft", "energy_above_hull_meV_per_atom": 6, "magnetic_order": "ferromagnetic", "kind_of_order_is_decided_in_this_method": false}, "notes_on_the_results": {"notes": ["By Löwdin's projections, I1's p orbital along the axis of Vzz holds 1.75 electrons, and the two across it 1.73 each on average; I2's p orbital along the axis of Vzz holds 1.75 electrons, and the two across it 1.73 each on average; I3's p orbital along the axis of Vzz holds 1.77 electrons, and the two across it 1.76 each on average. These counts move charge from anions to cations, so they compare only between sites with like neighbours, and to about 0.03 electron. In our tests an imbalance of under 0.2 electron followed the gradient poorly.", "The remaining notes are on the crystal's structure and ground state.", "The magnetic order is undecided, since the lowest states are too close to rank with confidence."]}, "run_times": {"this_property": ["r²SCAN+rVV10 single point with electric field gradients (9 atoms, 128 k-points, spin-polarised): 23 s on 16 vCPUs (AMD EPYC).", "r²SCAN+rVV10 single point (9 atoms, 128 k-points, spin-polarised): 25 s on 16 vCPUs (AMD EPYC).", "Together these used 13 vCPU-minutes."]}}